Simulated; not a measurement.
{"series": "Scattering at NiSi(001), ending in Si that lies 0.59 Å above the next layer, of Ni, with one point defect in a cell", "what_changes": "the defect", "about": "These values are gathered from the members' own records, and the series may have further members that aren't given here. A pair of members is compared in the methods that have both. The methods disagree on it if two put it in opposite orders, each by more than any stated margin, and it's otherwise too close to tell if one is within that margin. Signs are counted likewise. A percentage is null where the mean size is within the margin. Agreement between methods doesn't show that they're right.", "quantities": [{"quantity": "drift_lost", "methods_and_checks": ["Plane-wave PAW DFT in the DFT code gave the probabilities with which the face reflects each Bloch state at the Fermi level of a half-infinite crystal into each other one. Boltzmann's equation then gave what that costs a current along the face, with the crystal's own band velocities and one mean free path for all states. Nothing is fitted. Structures were relaxed in r²SCAN (with rVV10 under a sheet), in cells about 1 nm wide, but for steps and ordered layers. A learned potential first relaxed any defects and roughness, and annealed or melted any cover that was laid at random, which may have ordered. All methods share those structures. Faces and their endings were chosen by their geometry, and not by their energies. drift_lost is 0 for a face that keeps every electron's velocity along it, and 1 for a diffuse one, and it passes 1 where electrons are turned back. One minus it is the specularity that gives a thick film the same resistivity under Fuchs' boundary condition on this crystal's own Fermi surface. That isn't the one that the free-electron formula would fit, nor the share that keeps its wavevector. The added resistivity times the thickness is for one such face on a film that is much thicker than the mean free path, and doesn't depend on that path. Both are means over the current's directions in the face, unless one is named. A point defect's cross-section is the rise in drift_lost over the flat bare face's, times the area for each defect. The atoms are frozen. Left out are roughness on scales beyond the cell, any conduction by surface states or by a covering layer itself, collisions while an electron lingers at the face, and a thin film's own quantised bands. This method missed its lab check. The main method differed from 14 measured rises in resistivity of thin single-crystal films, of 6 elemental metals, by a factor of 1.8 on average (all too low), with a guessed roughness or cover and the other face diffuse. In the one magnet it was over fourfold too low. It differed from 12 measured effects of covering or roughening a face by a factor of 2.0 on average, and on differences between one metal's covers did hardly better than predicting none. Nearly all of those measurements are from one laboratory. No compound has a firm check. Earlier calculations of scattering at faces missed too. For adsorbates in eight small cells, a cutoff of 570 eV, a thicker slab and a denser self-consistent mesh each moved drift_lost by at most 1.5%, four times the summed k-points by at most 3% (but one bare face's by 7%), and a deeper and finer relaxation by at most 6%. Cells 1.5 times as wide moved it by at most 3% for four rough faces and by +13% for an oxidised one, and raised four lone adsorbates' cross-sections by 0 to 23%. A smearing of 0.2 eV can itself change a face's reflections. Quantum wave packets, in tight-binding models fitted to DFT, were run on wide unrelaxed films 4 to 10 nm thick, with a lifetime of 15 fs. Their rise over the bulk's resistivity was the following multiple of this model's for the same finite film: 1.07 to 1.4 for rough Cu(111) and Cu(100), 1.4 to 1.6 for rough Rh(111), 1.6 to 2.4 for rough Mo(100), 0.8 to 0.9 for flat Cu(111), 1.2 to 1.3 for flat Rh(111), and 1.6 to 1.9 for flat Mo(100). On flat Cu(100) they gave a rise of 2 to 4%, where this model gives under 0.5%."], "members": [{"member": "flat and bare", "note": "In this cell the flat bare face is reconstructed, with its outermost atoms 0.31 Å rms off the crystal's period. It may differ in another cell or when warm. Its own record has a further doubt.", "r²SCAN": 0.427, "PBEsol": 0.422, "LAK": 0.421}, {"member": "one adsorbed C in the cell", "note": "It has one in each 103 Å². In this cell the flat bare face is reconstructed, with its outermost atoms 0.31 Å rms off the crystal's period. It may differ in another cell or when warm. Its own record has a further doubt.", "r²SCAN": 0.643, "PBEsol": 0.638, "LAK": 0.629}, {"member": "one adsorbed Cl in the cell", "note": "It has one in each 103 Å². In this cell the flat bare face is reconstructed, with its outermost atoms 0.31 Å rms off the crystal's period. It may differ in another cell or when warm. Its own record has a further doubt.", "r²SCAN": 0.453, "PBEsol": 0.444, "LAK": 0.445}, {"member": "one adsorbed F in the cell", "note": "It has one in each 103 Å². In this cell the flat bare face is reconstructed, with its outermost atoms 0.31 Å rms off the crystal's period. It may differ in another cell or when warm. Its own record has a further doubt.", "r²SCAN": 0.447, "PBEsol": 0.437, "LAK": 0.438}, {"member": "one adsorbed H in the cell", "note": "It has one in each 103 Å². In this cell the flat bare face is reconstructed, with its outermost atoms 0.31 Å rms off the crystal's period. It may differ in another cell or when warm. Its own record has a further doubt.", "r²SCAN": 0.478, "PBEsol": 0.473, "LAK": 0.47}, {"member": "one adsorbed N in the cell", "note": "It has one in each 103 Å². In this cell the flat bare face is reconstructed, with its outermost atoms 0.31 Å rms off the crystal's period. It may differ in another cell or when warm. Its own record has a further doubt.", "r²SCAN": 0.718, "PBEsol": 0.702, "LAK": 0.71}, {"member": "one adsorbed O in the cell", "note": "It has one in each 103 Å². In this cell the flat bare face is reconstructed, with its outermost atoms 0.31 Å rms off the crystal's period. It may differ in another cell or when warm. Even the face's atoms over 4.8 Å from the defect moved by 0.17 Å rms, so its cross-section may include a change of the whole cell's reconstruction, and not be a lone defect's. Its own record has a further doubt.", "r²SCAN": 0.719, "PBEsol": 0.716, "LAK": 0.709}], "agreement": {"margin": 0.02, "all methods": {"on_each_member's_sign": {"agree": 7, "disagree": 0}, "on_each_pair's_order": {"agree": 18, "disagree": 0, "too_close_to_tell": 3}}, "PBEsol against r²SCAN": {"on_each_member's_sign": {"agree": 7, "disagree": 0}, "on_each_pair's_order": {"agree": 18, "disagree": 0, "too_close_to_tell": 3}, "mean_difference": -0.00757, "mean_absolute_difference_as_percent_of_the_mean_size": 1.4, "mean_absolute_difference_in_changes_between_members_as_percent_of_their_mean_size": 3.3}, "LAK against r²SCAN": {"on_each_member's_sign": {"agree": 7, "disagree": 0}, "on_each_pair's_order": {"agree": 18, "disagree": 0, "too_close_to_tell": 3}, "mean_difference": -0.009, "mean_absolute_difference_as_percent_of_the_mean_size": 1.6, "mean_absolute_difference_in_changes_between_members_as_percent_of_their_mean_size": 1.8}}}]}